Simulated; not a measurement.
{"formula": "Rb3Ag4Cl9", "space_group": "R-3m", "property": "relaxed structure and formation energy", "method": {"name": "r²SCAN+rVV10", "program": "dft"}, "notes": ["A learned potential took the relaxation's first steps, and DFT finished it. No distortion of lower symmetry was looked for, except any that an order of spins or orbitals brings, so the crystal may be unstable against one.", "The hull is built from a list of measured and predicted phases of these elements, in the same method. Most of those were relaxed by a learned potential and then loosely by DFT, which in a few left the potential's cell as it was.", "In our tests the cohesive energies of 22 transition metals missed by 0.4 eV per atom on average, and a compound carries its elements' errors in proportion.", "The states at the Fermi level are averaged over about 0.1 eV.", "A label such as Rb1 counts that element's sites, in the structure's order.", "The formation energy is relative to bcc Rb, fcc Ag and Cl₂ molecules."], "caution": "Some of these results are doubtful; see the notes after them.", "structure": {"cell": {"a": 7.066, "c": 29.11}, "sites": [["Rb", "3a", 0, 0, 0], ["Rb", "6c", 0, 0, 0.4227], ["Ag", "6c", 0, 0, 0.1653], ["Ag", "6c", 0, 0, 0.2806], ["Cl", "9e", 0.5, 0, 0], ["Cl", "18h", 0.1643, 0.8357, 0.894]], "relaxed_in": "r²SCAN+rVV10", "before_relaxation": {"source": "a calculated one from the Alexandria database", "space_group": "R32", "cell": {"a": 7.22, "c": 29.79}, "sites": [["Rb", "3a", 0, 0, 0], ["Rb", "6c", 0, 0, 0.421], ["Ag", "6c", 0, 0, 0.1642], ["Ag", "6c", 0, 0, 0.2804], ["Cl", "9d", 0.4922, 0, 0], ["Cl", "18f", 0.0004, 0.5106, 0.5596]]}}, "values": {"formation_energy_eV_per_atom": -1.28, "energy_above_hull_meV_per_atom": 29, "cohesive_energy_eV_per_atom": 2.97, "band_gap_eV": 0.0, "states_at_fermi_level_per_eV_per_atom": 0.24, "unenhanced_sommerfeld_coefficient_mJ_per_K2_per_mol_of_atoms": 0.57, "density_g_per_cm3": 3.99, "volume_Å3_per_atom": 26.22, "magnetic_order": "none", "dimensions_of_bonding": 3, "is_polar": false, "nearest_neighbours_Å": {"Ag–Cl": 2.55, "Rb–Cl": 3.31}, "neighbours": {"Rb1": "12 Cl (6 at 3.53 and 6 at 3.68 Å) [RbCl₁₂ cuboctahedron]", "Rb2": "9 Cl (3 at 3.31 and 6 at 3.57 Å)", "Ag1": "6 Cl (3 at 2.65 and 3 at 2.74 Å) [AgCl₆ trigonal prism]", "Ag2": "6 Cl (3 at 2.55 and 3 at 2.59 Å) [AgCl₆ octahedron]", "Cl1": "2 Ag at 2.55 Å (180° apart) and 4 Rb (2 at 3.31 and 2 at 3.53 Å)", "Cl2": "3 Ag (1 at 2.59, 1 at 2.65 and 1 at 2.74 Å) and 3 Rb (2 at 3.57 and 1 at 3.68 Å)"}, "shortest_distances_of_other_pairs_Å": {"Ag–Ag": 3.36}, "lowest_mixture_of_other_formulas": [{"formula": "RbAgCl3", "space_group": "Pm-3m", "share_of_atoms": 0.625, "formation_energy_eV_per_atom": -1.366, "structure_is_from": "the Materials Project"}, {"formula": "AgCl", "space_group": "Fm-3m", "share_of_atoms": 0.188, "formation_energy_eV_per_atom": -0.673, "structure_is_from": "the Materials Project"}, {"formula": "Rb2AgCl3", "space_group": "Pnma", "share_of_atoms": 0.188, "formation_energy_eV_per_atom": -1.755, "structure_is_from": "the Materials Project"}], "energy_above_that_mixture_meV_per_atom": 29}, "notes_on_the_results": {"notes": ["The crystal's relaxation began in space group R32 with 16 atoms in the primitive cell, and ended within 0.03 Å of the higher symmetry of space group R-3m.", "Through its 6 Cl, Ag1 shares a face with 1 Ag, edges with 3 Ag, and corners with 3 Ag (Ag–Cl–Ag 176°). Through its 6 Cl, Ag2 shares a face with 1 Ag, and corners with 6 Ag (Ag–Cl–Ag 176 to 180°). That count leaves out Rb.", "No other structure of this formula was found to lie lower.", "No lower state came from starting with parallel or opposed spins. The first, coarse run had moments, which died in the relaxation.", "It has no gap, as the valence and conduction bands overlap, by at least 0.49 eV.", "By the formula's charges, there are holes on its Ag or its anions, which r²SCAN+rVV10 may spread too far. So the real crystal may have moments or a gap, as most other salts with such holes do in our calculations."], "on_the_method": {"known_error": "On compounds with a large volume per atom in our tests, it missed measured formation enthalpies by 0.06 eV per atom and volumes by 1.7% on average. Its competing phases and elements may have used any of our builds. Put on one zero, their energies agreed within 0.13 meV per atom in nine of ten, but about one magnetic run in fifty ended in another state."}}, "run_times": {"relaxation_and_ground_state": ["The learned potential PET-MAD, first guess at the structure, which DFT may not use (16 atoms): 10 s on 4 vCPUs (AMD EPYC).", "r²SCAN+rVV10 single point, 9 runs (16 atoms): from 16 s (49 k-points, light settings) to 48 s (49 k-points, spin-polarised, light settings) on 4 vCPUs (Intel Xeon), summing to 4.4 min.", "r²SCAN+rVV10 single point, 9 runs (spin-polarised, light settings): from 9 s (16 atoms, 49 k-points) to 39 s (32 atoms, 25 k-points) on 16 vCPUs, summing to 3.3 min.", "r²SCAN+rVV10 relaxation, 3 runs (16 atoms): from 26 s (196 k-points, 2 steps) to 61 s (108 k-points, spin-polarised, 6 steps) on 16 vCPUs (Intel Xeon), summing to 2.5 min.", "r²SCAN+rVV10 single point with band energies, 3 runs (16 atoms, 108 k-points): from 20 s (bands at 11 k-points) to 37 s (bands at 90 k-points) on 16 vCPUs, summing to 80 s.", "Together these used 2.2 vCPU-hours."]}}